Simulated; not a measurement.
{"formula": "Na3Li5Br8", "space_group": "R-3m", "property": "spin–orbit splittings at the band edges", "method": {"name": "r²SCAN with spin–orbit coupling", "program": "dft", "known_error": "In our tests on 11 semiconductors with no atom heavier than tellurium, r²SCAN's split-off energies were typically 5% under the measured ones (in Carrier and Wei, arXiv:cond-mat/0403409), while its gaps are usually too narrow, and its spin splittings have had only one test against measurement (Sakano et al., arXiv:1205.3005)."}, "notes": ["The bands, and so the gap, were made self-consistent with spin–orbit coupling, with no atom moved.", "The crystal has an inversion, which with time reversal keeps every level twofold, so no band's spins are split.", "The remaining notes are on the crystal's structure and ground state.", "The gap of a halide in r²SCAN is typically 25 to 35% too narrow, by our tests."], "caution": "Some of these results are doubtful; see the notes after them.", "values": {"r²SCAN_gap_without_the_coupling_eV": 5.42, "r²SCAN_gap_with_the_coupling_eV": 5.25, "valence_top_at": "Γ", "conduction_bottom_at": "Γ", "valence_spin_splitting_meV": 0, "valence_spin_splitting_coefficient_α_eV_Å": 0, "conduction_spin_splitting_meV": 0, "conduction_spin_splitting_coefficient_α_eV_Å": 0}, "structure": {"cell": {"a": 7.998, "c": 19.7}, "sites": [["Na", "9d", 0.5, 0, 0.5], ["Li", "3a", 0, 0, 0], ["Li", "3b", 0, 0, 0.5], ["Li", "9e", 0.5, 0, 0], ["Br", "6c", 0, 0, 0.2563], ["Br", "18h", 0.1626, 0.8374, 0.5875]], "relaxed_in": "r²SCAN", "starting_structure": "a calculated one from the Alexandria database"}, "ground_state": {"method": "r²SCAN", "program": "dft", "energy_above_hull_meV_per_atom": 17, "magnetic_order": "none"}, "notes_on_the_results": {"notes": ["Without the coupling, the valence edge at Γ has three levels within 9.1 meV. With it, the second pair of levels there lies 6.4 meV lower than the first, and the third 283 meV lower. The closest fit to one threefold level has a split-off energy of 280 meV. That doesn't count as a value, since without the coupling another level lies only 264 meV beyond them, and may be among those pairs.", "Without the coupling, the conduction edge isn't a threefold level that lies clear of the other bands, so it gets no split-off energy."]}, "run_times": {"this_property": ["r²SCAN+SOC single point with band energies (16 atoms, 3×3×3 k-mesh, with a search for the band edges over many further k-points): 8 s on 16 vCPUs (Intel Xeon)."]}}